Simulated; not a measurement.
{"formula": "Bi2O2Se", "space_group": "I4/mmm", "property": "the electronic and static permittivities, Born charges and optical vibrations at Γ", "method": {"name": "the dielectric response, starting from the crystal as relaxed in PBE0", "program": "our DFT code", "run_in": "PBE0", "by_quantity": ["birefringence: PBE0, of the electrons alone, at long wavelengths; in size", "refractive index: PBE0, of the electrons alone, at long wavelengths"], "in_general": "Perturbation theory gives the electronic permittivity and, except in most magnets, the Born charges. Where it can't take the ground state's functional, another stands in. Harmonic vibrations give the ions' part. Against measurements, r²SCAN's electronic permittivity was typically 5% off (HSE06's 2%), at worst 31% high or 66% low, and the top frequency 3%. Across 120 crystals, r²SCAN's static permittivity was typically 4% off below 20, and 21% above. Our DFT code gives the electrons' response and force constants. A repeat uses VASP. Our own scripts take slopes where runs give only forces or Berry phases, impose symmetry and sum rules, find the modes, and apply Gonze and Lee's formulas.", "caveats": ["Our DFT code calculated the response to a field and the vibrations at Γ by perturbation theory in PBE0, for the relaxed crystal. The field's k-mesh was a little too coarse. So the response is corrected by two thirds of the change that r²SCAN shows from that mesh to a converged one, since HSE06's electronic permittivity changed by about that share in our tests."]}, "caution": "Some of these results are doubtful; see the notes after them.", "values": {"electronic_permittivity": 10.15, "static_permittivity": null, "refractive_index": 3.186, "birefringence": 0.37, "lowest_optical_vibration_at_Γ_in_cm⁻¹": 19, "highest_vibration_at_Γ_without_the_longitudinal_shift_in_cm⁻¹": 439, "highest_vibration_at_Γ_with_the_longitudinal_shift_in_cm⁻¹": 532}, "structure": {"cell": {"a": 3.876, "c": 12.243}, "sites": [["Bi", "4e", 0, 0, 0.3523], ["O", "4d", 0, 0.5, 0.25], ["Se", "2a", 0, 0, 0]], "relaxed_in": "PBE0", "starting_structure": "a calculated one from the Materials Project"}, "notes_on_the_results": {"notes": ["Our DFT code calculated the response to a field and the vibrations at Γ by perturbation theory in PBE0, for the relaxed crystal. The field's k-mesh was a little too coarse. So the response is corrected by two thirds of the change that r²SCAN shows from that mesh to a converged one, since HSE06's electronic permittivity changed by about that share in our tests. Uncorrected, its mean is 10.03.", "Electronic permittivity ε∞, with the ions held: 10.92 in the plane of a and b and 8.61 along c, with a mean of 10.15. Well below the gap and above the vibrations, the mean gives a refractive index of 3.186, and the birefringence is 0.370, with the lower index for a field along c.", "Born charges in e, as means over directions: Bi +5.92, O −4.00, Se −3.83 (principal values −4.20, −4.20 and −3.09).", "The static permittivity is too unsure to count as a result. A polar vibration, at 19 cm⁻¹, is too near zero to tell whether the crystal would distort, since for such a vibration a real frequency under 21 cm⁻¹ can't be told from an imaginary one. As calculated, the static permittivity would be 1296 in the plane of a and b and 195 along c, with a mean of 929. The polar vibrations' mean frequency, weighted by what each adds and taken over inverse squares, is only roughly 20 cm⁻¹.", "Optical vibrations at Γ, without the longitudinal shift, in cm⁻¹: 19* (×2), 42*, 63 (×2), 169, 255* (×2), 368, 395*, 439 (×2). Those marked * are infrared-active. The lowest one's kinetic energy is 78% Se and 19% Bi, and the highest one's 100% O. With the field that a long polar wave brings, the highest frequency in any direction is 532 cm⁻¹, and that vibration's kinetic energy is 93% O."], "on_the_method": {"caveats": ["The static permittivity is too unsure to count as a result. A polar vibration, at 19 cm⁻¹, is too near zero to tell whether the crystal would distort, since for such a vibration a real frequency under 21 cm⁻¹ can't be told from an imaginary one."]}}, "run_times": {"this_calculation": ["Our DFT code, PBE0 DFPT Γ-point phonons with their ground state (5 atoms, 147 k-points): 4.7 min on 16 vCPUs (Intel Xeon).", "Our DFT code, PBE0 single point (5 atoms, 75 k-points): 7 s on 16 vCPUs (AMD EPYC).", "Our DFT code, PBE0 DFPT permittivity and Born charges with their ground state (5 atoms, 75 k-points): 95 s on 16 vCPUs (Intel Xeon).", "Our DFT code, PBE0 DFPT permittivity and Born charges with their ground state (5 atoms, 243 k-points): 2.3 min on 32 vCPUs (Intel Xeon).", "Our DFT code, r²SCAN DFPT permittivity and Born charges with their ground state, 2 runs (5 atoms): 18 s (75 k-points) and 49 s (243 k-points) on 4 vCPUs.", "Our DFT code, r²SCAN DFPT permittivity and Born charges with their ground state (5 atoms, 147 k-points, 1,728-point k-mesh for the field's response in a reduced basis, 4,608-point k-mesh for the sum of the electric susceptibility): 2.1 min on 16 vCPUs (AMD EPYC).", "Together these used 3.6 vCPU-hours."]}}